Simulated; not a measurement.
{"formula": "Zn2Ga5", "space_group": "C2/c", "property": "orbital make-up of the electronic states", "method": {"name": "r²SCAN, with Löwdin's projections of the states", "program": "our DFT code", "known_error": "In our tests on 61 crystals, our DFT code and VASP agreed within 0.05 eV on a centre and 1 point on a share nine times in ten, but another choice of orbitals often changes a share by 10 to 60% of itself, and typically moves a centre by 0.1 eV, or by 0.3 for an early metal's d and 0.7 for a metal's p."}, "notes": ["Our DFT code projects the states on free atoms' orbitals, made orthogonal by Löwdin's method, and our own script averages over energy, so counts and shares are approximate.", "A shell's centre is the mean energy of the middle 80% of its filled states, over all its element's atoms, and its marks are the means around their 10% and 90% points. Its count includes its share of the bonds, so a formally empty shell has one too.", "In our tests against measurement (in arXiv:1505.05245 and arXiv:2007.11150), r²SCAN put the d states of Zn and Cd 1.6 to 3.2 eV too high.", "Energies are from the Fermi level, and states are counted down to −17 eV. A shell may have gaps between its marks, so its centre is a mean and needn't be a level. Weight in a distant band can pull a mark far out, and the centre too.", "Densities of states are of both spins, and are converged to about 5%, except beside narrow peaks and in dips. Those at the Fermi level are averaged over about 0.1 eV, so beside a steep edge they take in its tail.", "The rest of the states lies in shells that aren't named, such as most elements' outer s, or in no orbital, as between the atoms. Most metals' empty p shells aren't projected on, so their neighbours' counts and shares take in part of that weight."], "caution": "The crystal's structure or ground state is in some doubt; see the notes after the results.", "values": {"filled_shells": {"Zn 3d": {"electrons_per_atom": 9.9, "centre_eV": -7.78, "lower_mark_eV": -8.1, "upper_mark_eV": -7.4}, "Ga 4s": {"electrons_per_atom": 1.3, "centre_eV": -5.86, "lower_mark_eV": -10.2, "upper_mark_eV": -1.4}, "Ga 4p": {"electrons_per_atom": 2.2, "centre_eV": -4.13, "lower_mark_eV": -9.1, "upper_mark_eV": -0.7}}, "states_at_the_fermi_level_per_eV_per_atom": 0.31, "mean_states_per_eV_per_atom_in_ranges_from_the_fermi_level": {"−1.5 to 0 eV": 0.33, "−0.3 to 0 eV": 0.31, "0 to 0.3 eV": 0.31, "0 to 1.5 eV": 0.33}, "shares_at_the_fermi_level_percent": {"Ga 4p": 61, "Ga 4s": 23, "Zn 3d": 1, "the rest": 15}, "states_at_the_fermi_level_per_eV_per_atom_of_its_element": {"Zn 3d": 0.011, "Ga 4s": 0.1, "Ga 4p": 0.26}}, "structure": {"cell": {"a": 12.753, "b": 3.334, "c": 11.841, "beta": 107.47}, "sites": [["Zn", "8f", 0.07, 0.119, 0.1077], ["Ga", "4e", 0, 0.6146, 0.25], ["Ga", "8f", 0.1401, 0.3617, 0.4667], ["Ga", "8f", 0.2158, 0.1435, 0.8232]], "relaxed_in": "r²SCAN", "starting_structure": "a calculated one from the Alexandria database"}, "ground_state": {"method": "r²SCAN", "program": "our DFT code", "energy_above_hull_meV_per_atom": 95, "magnetic_order": "none"}, "notes_on_the_results": {"notes": ["Within 1.5 eV of the Fermi level the density of states, per eV and atom and averaged over about 0.1 eV, is highest (0.35) at the upper end of that range. Within 1.5 eV of the Fermi level it is lowest (0.30) at +0.25 eV.", "The remaining notes are on the crystal's structure and ground state.", "Started from a learned potential's guess instead, DFT relaxes the crystal into another form, with space group C2/c and 17.90 Å³ per atom, which is 33 meV per atom lower, and which the energy above the hull doesn't count.", "Another structure of this formula, one built by analogy with a form of Mg₂Ga₅, in space group I4/mmm, lies 14 meV per atom below the crystal."]}, "run_times": {"this_property": ["Our DFT code, r²SCAN single point with density of states (14 atoms, 11×11×11 k-mesh, 21×21×21 k-mesh for the density of states): 6.0 min on 16 vCPUs (Intel Xeon)."]}}